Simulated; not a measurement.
{"series": "on α-cristobalite SiO₂(101) with 4.9 single silanols per nm²: first SiH(NMe₂)₃ binds at O–H and loses NMe₂ as HNMe₂; and in this step the radical R takes a hydrogen from the grafted group's central atom", "what_changes": "the radical R", "about": "These values are gathered from the members' own records, and the series may have further members that aren't given here. A pair of members is compared in the methods that have both. The methods disagree on it if two put it in opposite orders, each by more than any stated margin, and it's otherwise too close to tell if one is within that margin. Signs are counted likewise. A percentage is null where the mean size is within the margin. Agreement between methods doesn't show that they're right.", "quantities": [{"quantity": "the largest rise on the whole way from the reactants to the products, any desorption included, in eV", "methods_and_checks": ["Plane-wave PAW DFT on slabs in VASP 6.6.1, with no zero-point terms. A learned potential proposed the structures, r²SCAN+rVV10 converged them, and any other method is a single point on those. This sort of step hasn't been checked against measurements. Where 17 of our saddles' energies from the gas were set against experiments, mostly for small molecules on silicon and metals, r²SCAN+rVV10 was off by 0.38 eV on average (70% of their mean size), and too low in 16. On the same structures the error was 0.30 eV (55%) in rev-vdW-DF2, 0.28 eV (51%) in RPBE. These checks, and any counts of repeated searches, are from calculations in our DFT code, another code. On our DFT code's structures for 81 cases, VASP's barriers and energies differed from that code's by a mean 0.016 eV in r²SCAN+rVV10 (1.4% of their mean size), by 0.009 eV or less in HSE06-D3(BJ) and RPBE (under 1%), and by 0.031 eV in rev-vdW-DF2 (3%). In the 38 quickest of 64 cases that were repeated whole, r²SCAN+rVV10's values differed by a median 0.013 eV (1%). But three of those searches ended with another path or site, and had values up to fourfold, or 1.5 eV, apart. RPBE has no dispersion term, so can put a state that dispersion binds, as it does a large adsorbed molecule, far too high. The methods' agreement is therefore also counted without it. A value “on a cluster” is a hybrid's on the slab, corrected to the named method on a cluster that is cut from it, and so isn't independent of that hybrid's."], "members": [{"member": "NH₂", "note": "Its own record lists a doubt. Its radical was aimed by rule, with no wider search. It takes a hydrogen bond from an OH at the path's start and at its top saddle.", "r²SCAN+rVV10": 0.59, "CCSD(T) on a cluster": 0.55, "HSE06-D3(BJ)": 0.58, "rev-vdW-DF2": 0.55, "RPBE": 0.23, "ωB97M-V on a cluster": 0.54}, {"member": "OH", "note": "No saddle was found. Its radical was aimed by rule, with no wider search.", "r²SCAN+rVV10": 0.25, "CCSD(T) on a cluster": 0.17, "HSE06-D3(BJ)": 0.22, "rev-vdW-DF2": 0.23, "RPBE": 0.08, "ωB97M-V on a cluster": 0.18}], "agreement": {"margin": 0.03, "all methods but CCSD(T) on a cluster and RPBE and ωB97M-V on a cluster": {"on_each_member's_sign": {"agree": 2, "disagree": 0}, "on_each_pair's_order": {"agree": 1, "disagree": 0}}, "all methods": {"on_each_member's_sign": {"agree": 2, "disagree": 0}, "on_each_pair's_order": {"agree": 1, "disagree": 0}}, "HSE06-D3(BJ) against r²SCAN+rVV10": {"on_each_member's_sign": {"agree": 2, "disagree": 0}, "on_each_pair's_order": {"agree": 1, "disagree": 0}, "mean_difference": -0.02, "mean_absolute_difference_as_percent_of_the_mean_size": 4.8, "mean_absolute_difference_in_changes_between_members_as_percent_of_their_mean_size": 5.9}, "rev-vdW-DF2 against r²SCAN+rVV10": {"on_each_member's_sign": {"agree": 2, "disagree": 0}, "on_each_pair's_order": {"agree": 1, "disagree": 0}, "mean_difference": -0.03, "mean_absolute_difference_as_percent_of_the_mean_size": 7.1, "mean_absolute_difference_in_changes_between_members_as_percent_of_their_mean_size": 5.9}, "CCSD(T) on a cluster against r²SCAN+rVV10": {"on_each_member's_sign": {"agree": 2, "disagree": 0}, "on_each_pair's_order": {"agree": 1, "disagree": 0}, "mean_difference": -0.06, "mean_absolute_difference_as_percent_of_the_mean_size": 14.3, "mean_absolute_difference_in_changes_between_members_as_percent_of_their_mean_size": 11.8}, "RPBE against r²SCAN+rVV10": {"on_each_member's_sign": {"agree": 2, "disagree": 0}, "on_each_pair's_order": {"agree": 1, "disagree": 0}, "mean_difference": -0.265, "mean_absolute_difference_as_percent_of_the_mean_size": 63.1, "mean_absolute_difference_in_changes_between_members_as_percent_of_their_mean_size": 55.9}, "ωB97M-V on a cluster against r²SCAN+rVV10": {"on_each_member's_sign": {"agree": 2, "disagree": 0}, "on_each_pair's_order": {"agree": 1, "disagree": 0}, "mean_difference": -0.06, "mean_absolute_difference_as_percent_of_the_mean_size": 14.3, "mean_absolute_difference_in_changes_between_members_as_percent_of_their_mean_size": 5.9}}}, {"quantity": "the reaction energy, in eV", "methods_and_checks": ["Plane-wave PAW DFT on slabs in VASP 6.6.1, with no zero-point terms. A learned potential proposed the structures, r²SCAN+rVV10 converged them, and any other method is a single point on those. This sort of step hasn't been checked against measurements. Where 17 of our saddles' energies from the gas were set against experiments, mostly for small molecules on silicon and metals, r²SCAN+rVV10 was off by 0.38 eV on average (70% of their mean size), and too low in 16. On the same structures the error was 0.30 eV (55%) in rev-vdW-DF2, 0.28 eV (51%) in RPBE. These checks, and any counts of repeated searches, are from calculations in our DFT code, another code. On our DFT code's structures for 81 cases, VASP's barriers and energies differed from that code's by a mean 0.016 eV in r²SCAN+rVV10 (1.4% of their mean size), by 0.009 eV or less in HSE06-D3(BJ) and RPBE (under 1%), and by 0.031 eV in rev-vdW-DF2 (3%). In the 38 quickest of 64 cases that were repeated whole, r²SCAN+rVV10's values differed by a median 0.013 eV (1%). But three of those searches ended with another path or site, and had values up to fourfold, or 1.5 eV, apart. RPBE has no dispersion term, so can put a state that dispersion binds, as it does a large adsorbed molecule, far too high. The methods' agreement is therefore also counted without it. A value “on a cluster” is a hybrid's on the slab, corrected to the named method on a cluster that is cut from it, and so isn't independent of that hybrid's."], "members": [{"member": "NH₂", "note": "Its own record lists a doubt. Its radical was aimed by rule, with no wider search. It takes a hydrogen bond from an OH at the path's start and at its top saddle.", "r²SCAN+rVV10": -0.68, "CCSD(T) on a cluster": -0.56, "HSE06-D3(BJ)": -0.73, "rev-vdW-DF2": -0.85, "RPBE": -0.8, "ωB97M-V on a cluster": -0.59}, {"member": "OH", "note": "Its radical was aimed by rule, with no wider search.", "r²SCAN+rVV10": -1.14, "CCSD(T) on a cluster": -1.01, "HSE06-D3(BJ)": -1.14, "rev-vdW-DF2": -1.34, "RPBE": -1.26, "ωB97M-V on a cluster": -0.99}], "agreement": {"margin": 0.03, "all methods but CCSD(T) on a cluster and RPBE and ωB97M-V on a cluster": {"on_each_member's_sign": {"agree": 2, "disagree": 0}, "on_each_pair's_order": {"agree": 1, "disagree": 0}}, "all methods": {"on_each_member's_sign": {"agree": 2, "disagree": 0}, "on_each_pair's_order": {"agree": 1, "disagree": 0}}, "HSE06-D3(BJ) against r²SCAN+rVV10": {"on_each_member's_sign": {"agree": 2, "disagree": 0}, "on_each_pair's_order": {"agree": 1, "disagree": 0}, "mean_difference": -0.025, "mean_absolute_difference_as_percent_of_the_mean_size": 2.7, "mean_absolute_difference_in_changes_between_members_as_percent_of_their_mean_size": 10.9}, "rev-vdW-DF2 against r²SCAN+rVV10": {"on_each_member's_sign": {"agree": 2, "disagree": 0}, "on_each_pair's_order": {"agree": 1, "disagree": 0}, "mean_difference": -0.185, "mean_absolute_difference_as_percent_of_the_mean_size": 20.3, "mean_absolute_difference_in_changes_between_members_as_percent_of_their_mean_size": 6.5}, "CCSD(T) on a cluster against r²SCAN+rVV10": {"on_each_member's_sign": {"agree": 2, "disagree": 0}, "on_each_pair's_order": {"agree": 1, "disagree": 0}, "mean_difference": 0.125, "mean_absolute_difference_as_percent_of_the_mean_size": 13.7, "mean_absolute_difference_in_changes_between_members_as_percent_of_their_mean_size": 2.2}, "RPBE against r²SCAN+rVV10": {"on_each_member's_sign": {"agree": 2, "disagree": 0}, "on_each_pair's_order": {"agree": 1, "disagree": 0}, "mean_difference": -0.12, "mean_absolute_difference_as_percent_of_the_mean_size": 13.2, "mean_absolute_difference_in_changes_between_members_as_percent_of_their_mean_size": 0.0}, "ωB97M-V on a cluster against r²SCAN+rVV10": {"on_each_member's_sign": {"agree": 2, "disagree": 0}, "on_each_pair's_order": {"agree": 1, "disagree": 0}, "mean_difference": 0.12, "mean_absolute_difference_as_percent_of_the_mean_size": 13.2, "mean_absolute_difference_in_changes_between_members_as_percent_of_their_mean_size": 13.0}}}]}